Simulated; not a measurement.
{"formula": "C9H17B9FeO2", "space_group": "P-1", "property": "relaxed structure and formation energy", "method": {"name": "r²SCAN+rVV10", "program": "dft", "known_error": "On molecular and organic crystals with hydrogen in our tests, none with a Hubbard U, it put 14 formation energies 0.1 eV per atom below their measured enthalpies, and made volumes 5% too small, on average. Its competing phases and elements may have used any of our builds. Put on one zero, their energies agreed within 0.13 meV per atom in nine of ten, but about one magnetic run in fifty ended in another state."}, "notes": ["The hull is built from a list of measured and predicted phases of these elements, in the same method. Most of those were relaxed by a learned potential and then loosely by DFT, which in a few left the potential's cell as it was.", "In our tests the cohesive energies of 22 transition metals missed by 0.4 eV per atom on average, and a compound carries its elements' errors in proportion.", "The formation energy leaves out zero-point energy, which matters with so much hydrogen.", "The cohesive energy is relative to free atoms, and not to free molecules.", "An organic compound can lie far above the hull and still keep, since its bonds change only over high barriers.", "The groups are judged by their atoms' distances, and leave out bonds to metals.", "A label such as H1 counts that element's sites, in the structure's order.", "Our list of phases has no other structure of this formula, so none was compared.", "In a crystal of molecules, the gap in r²SCAN+rVV10 was typically 35 to 45% narrower than by G₀W₀ in our tests."], "structure": {"cell": {"a": 6.743, "b": 9.726, "c": 11.378, "alpha": 85.68, "beta": 77.86, "gamma": 73.46}, "sites": [["Fe", "2i", 0.1372, 0.1741, 0.2512], ["H", "2i", 0.0102, 0.4659, 0.1788], ["H", "2i", 0.1231, 0.6048, 0.5915], ["H", "2i", 0.0951, 0.8389, 0.1793], ["H", "2i", 0.1563, 0.3237, 0.6744], ["H", "2i", 0.1784, 0.3645, 0.9335], ["H", "2i", 0.1806, 0.6228, 0.3108], ["H", "2i", 0.2095, 0.2066, 0.4851], ["H", "2i", 0.2611, 0.0605, 0.8397], ["H", "2i", 0.3149, 0.0579, 0.1644], ["H", "2i", 0.3258, 0.8414, 0.4025], ["H", "2i", 0.4204, 0.3222, 0.1121], ["H", "2i", 0.3886, 0.5357, 0.7282], ["H", "2i", 0.3702, 0.5941, 0.0755], ["H", "2i", 0.4304, 0.6435, 0.4804], ["H", "2i", 0.4669, 0.0536, 0.5866], ["H", "2i", 0.4433, 0.8799, 0.0026], ["H", "2i", 0.462, 0.8406, 0.6986], ["B", "2i", 0.3199, 0.2849, 0.7076], ["B", "2i", 0.3309, 0.3095, 0.8609], ["B", "2i", 0.3467, 0.941, 0.2287], ["B", "2i", 0.3783, 0.1337, 0.8076], ["B", "2i", 0.4189, 0.6627, 0.1407], ["B", "2i", 0.4355, 0.7025, 0.3844], ["B", "2i", 0.4431, 0.4094, 0.7445], ["B", "2i", 0.4602, 0.8326, 0.1003], ["B", "2i", 0.4903, 0.8773, 0.3457], ["C", "2i", -0.0061, 0.189, 0.1365], ["C", "2i", 0.0115, 0.9272, 0.6564], ["C", "2i", 0.035, 0.3562, 0.3568], ["C", "2i", 0.106, 0.394, 0.2352], ["C", "2i", 0.2105, 0.2574, 0.3974], ["C", "2i", 0.2464, 0.8155, 0.2063], ["C", "2i", 0.2984, 0.6812, 0.2875], ["C", "2i", 0.3224, 0.3178, 0.1995], ["C", "2i", 0.3855, 0.2342, 0.3004], ["O", "2i", 0.1046, 0.7995, 0.936], ["O", "2i", 0.1138, 0.991, 0.5958]], "relaxed_in": "r²SCAN+rVV10", "before_relaxation": {"source": "a measured one from the Crystallography Open Database", "space_group": "P-1", "cell": {"a": 6.878, "b": 9.935, "c": 11.73, "alpha": 86.06, "beta": 78.9, "gamma": 74.07}, "sites": [["Fe", "2i", 0.1421, 0.1676, 0.2504], ["H", "2i", 0.0215, 0.4444, 0.1929], ["H", "2i", 0.0846, 0.6249, 0.6031], ["H", "2i", 0.1289, 0.8343, 0.1749], ["H", "2i", 0.1905, 0.3251, 0.6646], ["H", "2i", 0.195, 0.3633, 0.913], ["H", "2i", 0.1977, 0.6381, 0.3017], ["H", "2i", 0.2226, 0.2108, 0.4615], ["H", "2i", 0.2667, 0.0791, 0.8303], ["H", "2i", 0.315, 0.0498, 0.1751], ["H", "2i", 0.34, 0.839, 0.3918], ["H", "2i", 0.3895, 0.3197, 0.1279], ["H", "2i", 0.3921, 0.5223, 0.7335], ["H", "2i", 0.3945, 0.5983, 0.0769], ["H", "2i", 0.4119, 0.6537, 0.4656], ["H", "2i", 0.475, 0.0677, 0.5927], ["H", "2i", 0.4781, 0.8683, 0.0145], ["H", "2i", 0.4874, 0.8228, 0.7044], ["B", "2i", 0.3315, 0.2887, 0.7019], ["B", "2i", 0.3351, 0.3129, 0.852], ["B", "2i", 0.3552, 0.9347, 0.2277], ["B", "2i", 0.3781, 0.1408, 0.8006], ["B", "2i", 0.4208, 0.6631, 0.1418], ["B", "2i", 0.4241, 0.7029, 0.3808], ["B", "2i", 0.4536, 0.4084, 0.7426], ["B", "2i", 0.4697, 0.8278, 0.1045], ["B", "2i", 0.4869, 0.8727, 0.3458], ["C", "2i", 0.0054, 0.1783, 0.1336], ["C", "2i", 0.0113, 0.9293, 0.6577], ["C", "2i", 0.0459, 0.3449, 0.3521], ["C", "2i", 0.1053, 0.3828, 0.238], ["C", "2i", 0.2183, 0.2522, 0.3882], ["C", "2i", 0.254, 0.8152, 0.2026], ["C", "2i", 0.2963, 0.6836, 0.2824], ["C", "2i", 0.3118, 0.3136, 0.2014], ["C", "2i", 0.3801, 0.2336, 0.2954], ["O", "2i", 0.0843, 0.8128, 0.9386], ["O", "2i", 0.1117, 0.9883, 0.5985]]}}, "values": {"formation_energy_eV_per_atom": -0.139, "energy_above_hull_meV_per_atom": 280, "cohesive_energy_eV_per_atom": 4.78, "band_gap_eV": 2.62, "gap_is_direct": false, "least_direct_gap_eV": 2.65, "density_g_per_cm3": 1.47, "volume_Å3_per_atom": 9.2, "magnetic_order": "none", "covalent_groups_of_non_metals_per_formula_unit": {"C5H5": 1, "C2H12B9": 1, "CO": 2}, "dimensions_of_bonding": 0, "is_polar": false, "nearest_neighbours_Å": {"H–C": 1.08, "C–O": 1.14, "H–B": 1.19, "Fe–H": 1.61}, "neighbours": {"Fe": "1 H at 1.61 Å and 7 C (2 at 1.75 and 5 at 2.08 to 2.11 Å, the nearest two 93° apart)", "H1, H2, H3, H6, H7, H11 and H17": "1 C at 1.08 Å", "H4, H5, H8, H12, H13, H14, H15 and H16": "1 B at 1.19 Å", "H9": "1 B at 1.29 Å and 1 Fe at 1.61 Å", "H10": "2 B at 1.29 and 1.35 Å (89° apart)", "B1, B2 and B4": "1 H at 1.19 Å and 5 B at 1.75 to 1.80 Å", "B3": "1 H at 1.29 Å, 1 C at 1.61 Å and 3 B (1 at 1.76, 1 at 1.77 and 1 at 1.78 Å)", "B5": "1 H at 1.19 Å, 2 C at 1.70 and 1.71 Å and 3 B (1 at 1.75, 1 at 1.76 and 1 at 1.78 Å)", "B6": "2 H at 1.19 and 1.35 Å (108° apart), 1 C at 1.64 Å and 3 B (1 at 1.79, 1 at 1.80 and 1 at 1.84 Å)", "B7 and B8": "1 H at 1.19 Å, 1 C at 1.69 to 1.71 Å and 4 B at 1.75 to 1.80 Å", "B9": "2 H at 1.19 and 1.29 Å (106° apart) and 4 B (3 at 1.78 and 1 at 1.84 Å)", "C1 and C2": "1 O at 1.14 to 1.15 Å and 1 Fe at 1.75 Å (O–C–Fe 178°)", "C3, C4, C5, C8 and C9": "1 H at 1.08 Å, 2 C at 1.41 to 1.43 Å (C–C–C 107 to 109°) and 1 Fe at 2.08 to 2.11 Å", "C6 and C7": "1 H at 1.08 Å, 1 C at 1.54 Å and 3 B at 1.61 to 1.71 Å", "O1 and O2": "1 C at 1.14 to 1.15 Å"}, "shortest_distances_of_other_pairs_Å": {"Fe–B": 2.31}, "lowest_mixture_of_other_formulas": [{"formula": "CH4", "space_group": "I-43m", "share_of_atoms": 0.559, "formation_energy_eV_per_atom": -0.258, "structure_is_from": "the Materials Project"}, {"formula": "B6O", "space_group": "R-3m", "share_of_atoms": 0.23, "formation_energy_eV_per_atom": -0.763, "structure_is_from": "the Materials Project"}, {"formula": "C", "share_of_atoms": 0.125}, {"formula": "FeB", "space_group": "Cmcm", "share_of_atoms": 0.053, "formation_energy_eV_per_atom": -0.281, "structure_is_from": "the Materials Project"}, {"formula": "B2O3", "space_group": "Cmc2_1", "share_of_atoms": 0.033, "formation_energy_eV_per_atom": -2.582, "structure_is_from": "the Materials Project"}], "energy_above_that_mixture_meV_per_atom": 280}, "measured": ["Measured at 294 K: a = 6.878 Å, b = 9.935 Å, c = 11.730 Å, α = 86.06°, β = 78.90° and γ = 74.07° (Bould et al., Dalton Transactions, 2003; COD 7013362). The relaxed volume is 7.5% smaller. In the measured cell, the relaxed fractional coordinates put every atom but H within 0.17 Å of its measured place, and every H within 0.30 Å. A measured place of H is often rough, above all where it was found with X-rays, which hardly see H and put it too near the atom that it is bonded to."], "notes_on_the_results": {"notes": ["DFT reaches this structure both by itself and after a learned potential has taken the relaxation's first steps. No distortion of lower symmetry was looked for, except any that an order of spins or orbitals brings, so the crystal may be unstable against one.", "Its volume ends 8% smaller than in the measured structure from which it began. The calculation leaves out thermal and zero-point expansion.", "The strongest bonds, judged by their lengths, form separate FeH₁₇B₉C₉O₂ groups, and the shortest contact between those is H–H at 2.15 Å. Between atoms other than H it is O–O at 2.89 Å.", "The formation energy is relative to ferromagnetic bcc Fe, H₂ molecules, α-rhombohedral B, graphite and O₂ molecules.", "No moments survive from a start with parallel spins.", "The band gap is indirect, from Γ to a point near k = (0.38, 0.19, −0.29). The least direct gap lies at Γ. Here k is in the reciprocal axes of the conventional cell."]}, "run_times": {"relaxation_and_ground_state": ["The learned potential PET-OMat, first guess at the structure, which DFT may not use (76 atoms): 24 s on 4 vCPUs (Intel Xeon).", "r²SCAN+rVV10 single point, 2 runs (76 atoms, spin-polarised): 18 s (16 k-points) and 31 s (12 k-points) on 16 vCPUs (AMD EPYC).", "r²SCAN+rVV10 relaxation, 5 runs (76 atoms): from 9 s (18 k-points, 2 steps) to 90 s (72 k-points, 2 steps) on 16 vCPUs, summing to 2.9 min.", "r²SCAN+rVV10 single point with band energies, 2 runs (76 atoms, 18 k-points): 9 s (bands at 31 k-points) and 28 s (bands at 95 k-points) on 16 vCPUs (AMD EPYC).", "Together these used 71 vCPU-minutes."]}}